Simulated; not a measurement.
{"formula": "DyZn3", "space_group": "Pnma", "property": "orbital make-up of the electronic states", "method": {"name": "r²SCAN, with Löwdin's projections of the states", "program": "our DFT code", "known_error": "In our tests on 61 crystals, our DFT code and VASP agreed within 0.05 eV on a centre and 1 point on a share nine times in ten, but another choice of orbitals often changes a share by 10 to 60% of itself, and typically moves a centre by 0.1 eV, or by 0.3 for an early metal's d and 0.7 for a metal's p."}, "notes": ["Our DFT code projects the states on free atoms' orbitals, made orthogonal by Löwdin's method, and our own script averages over energy, so counts and shares are approximate.", "A shell's centre is the mean energy of the middle 80% of its filled states, over all its element's atoms, and its marks are the means around their 10% and 90% points. Its count includes its share of the bonds, so a formally empty shell has one too.", "In our tests against measurement (in arXiv:1505.05245 and arXiv:2007.11150), r²SCAN put the d states of Zn and Cd 1.6 to 3.2 eV too high.", "Energies are from the Fermi level, and states are counted down to −17 eV. A shell may have gaps between its marks, so its centre is a mean and needn't be a level. Weight in a distant band can pull a mark far out, and the centre too.", "Densities of states are of both spins, and are converged to about 5%, except beside narrow peaks and in dips. Those at the Fermi level are averaged over about 0.1 eV, so beside a steep edge they take in its tail.", "The d shell of Dy is wide enough to take in part of the neighbours' states, so its weight in the filled states and at the Fermi level can be too high.", "The remaining notes are on the crystal's structure and ground state.", "Dy is calculated as trivalent, with its 4f electrons held in the core, so their moment and levels are left out. Its PAW file is pslibrary's, regenerated with an added f projector that was set by agreement with VASP."], "caution": "Some of these results are doubtful; see the notes after them.", "structure": {"cell": {"a": 6.628, "b": 4.329, "c": 9.956}, "sites": [["Dy", "4c", 0.2198, 0.25, 0.1606], ["Zn", "4c", 0.0839, 0.25, 0.8534], ["Zn", "4c", 0.2786, 0.25, 0.4558], ["Zn", "4c", 0.4628, 0.25, 0.8944]], "relaxed_in": "r²SCAN", "starting_structure": "a measured one from the Crystallography Open Database"}, "values": {"filled_shells": {"Dy 5d": {"electrons_per_atom": 2.9, "centre_eV": -2.03, "lower_mark_eV": -6.1, "upper_mark_eV": -0.2}, "Zn 3d": {"electrons_per_atom": 9.9, "centre_eV": -7.32, "lower_mark_eV": -7.8, "upper_mark_eV": -6.8}}, "states_at_the_fermi_level_per_eV_per_atom": 0.42, "mean_states_per_eV_per_atom_in_ranges_from_the_fermi_level": {"−1.5 to 0 eV": 0.52, "−0.3 to 0 eV": 0.54, "0 to 0.3 eV": 0.33, "0 to 1.5 eV": 0.33}, "shares_at_the_fermi_level_percent": {"Dy 5d": 58, "Zn 3d": 2, "the rest": 41}, "states_at_the_fermi_level_per_eV_per_atom_of_its_element": {"Dy 5d": 0.97, "Zn 3d": 0.01}}, "ground_state": {"method": "r²SCAN", "program": "our DFT code", "energy_above_hull_meV_per_atom": 0, "magnetic_order_without_4f_moments": "none"}, "notes_on_the_results": {"notes": ["Within 1.5 eV of the Fermi level the density of states, per eV and atom and averaged over about 0.1 eV, is highest (0.65) at −0.65 eV. It stays above half of that from −1.48 to +0.13 eV. Within 1.5 eV of the Fermi level it is lowest (0.24) at +0.55 eV.", "The rest of the states lies in shells that aren't named, such as most elements' outer s, or in no orbital, as between the atoms. At the Fermi level it is so large that the named shells are a poor description. Most metals' empty p shells aren't projected on, so their neighbours' counts and shares take in part of that weight."]}, "run_times": {"this_property": ["Our DFT code, r²SCAN single point with density of states (16 atoms, 192 k-points, 1,050-point k-mesh for the density of states): 52 s on 16 vCPUs (AMD EPYC)."]}}